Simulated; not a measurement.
{"formula": "LaPt2Ga", "space_group": "Pnma", "property": "relaxed structure and formation energy", "method": {"name": "r²SCAN", "program": "our DFT code", "known_error": "On alloys and other crystals with few anions or none in our tests, it missed measured formation enthalpies by 0.05 eV per atom and volumes by 1.5% on average. Its competing phases and elements may have used any of our builds. Put on one zero, their energies agreed within 0.13 meV per atom in nine of ten, but about one magnetic run in fifty ended in another state."}, "notes": ["A learned potential took the relaxation's first steps, and DFT finished it. No distortion of lower symmetry was looked for, except any that an order of spins or orbitals brings, so the crystal may be unstable against one.", "The values with spin–orbit coupling rest on a further run, with no atom moved. All the others leave it out. In our tests on six compounds, our DFT code and VASP differed by 0.01 eV per atom on average in the coupling's effect on the formation energy.", "The hull is built from a list of measured and predicted phases of these elements, in the same method. Most of those were relaxed by a learned potential and then loosely by DFT, which in a few left the potential's cell as it was.", "In our tests the cohesive energies of 22 transition metals missed by 0.4 eV per atom on average, and a compound carries its elements' errors in proportion.", "The states at the Fermi level are averaged over about 0.1 eV.", "A label such as Pt1 counts that element's sites, in the structure's order.", "The formation energy is relative to double hcp La, fcc Pt and α-Ga."], "caution": "Some of these results are doubtful; see the notes after them.", "values": {"formation_energy_eV_per_atom": -1.121, "energy_above_hull_meV_per_atom": 0, "cohesive_energy_eV_per_atom": 5.65, "band_gap_eV": 0.0, "states_at_fermi_level_per_eV_per_atom": 0.54, "unenhanced_sommerfeld_coefficient_mJ_per_K2_per_mol_of_atoms": 1.27, "density_g_per_cm3": 11.95, "volume_Å3_per_atom": 20.81, "magnetic_order": "none", "formation_energy_with_spin_orbit_eV_per_atom": -1.084, "band_gap_with_spin_orbit_eV": 0.0, "states_at_fermi_level_with_spin_orbit_per_eV_per_atom": 0.55, "dimensions_of_bonding": 3, "is_polar": false, "nearest_neighbours_Å": {"Pt–Ga": 2.48, "La–Pt": 3.06}, "neighbours": {"La": "9 Pt at 3.06 to 3.53 Å and 3 Ga (1 at 3.44 and 2 at 3.47 Å)", "Pt1": "2 Ga at 2.48 and 2.62 Å, 2 Pt at 2.78 Å and 5 La (2 at 3.06, 2 at 3.19 and 1 at 3.53 Å)", "Pt2": "3 Ga (1 at 2.54 and 2 at 2.56 Å), 2 Pt at 2.78 Å and 4 La (2 at 3.16, 1 at 3.22 and 1 at 3.35 Å)", "Ga": "5 Pt at 2.48 to 2.62 Å, 2 Ga at 3.14 Å and 3 La (1 at 3.44 and 2 at 3.47 Å)"}, "lowest_mixture_of_other_formulas": [{"formula": "LaPt2Ga2", "space_group": "P4/nmm", "share_of_atoms": 0.486, "formation_energy_eV_per_atom": -1.074, "structure_is_by_analogy": true}, {"formula": "La7Pt16", "space_group": "I-42m", "share_of_atoms": 0.319, "formation_energy_eV_per_atom": -1.148, "structure_is_by_analogy": true}, {"formula": "La2Pt3Ga2", "space_group": "Cmcm", "share_of_atoms": 0.194, "formation_energy_eV_per_atom": -1.138, "structure_is_from": "Alexandria"}], "energy_above_that_mixture_meV_per_atom": -11}, "structure": {"cell": {"a": 7.293, "b": 4.275, "c": 10.679}, "sites": [["La", "4c", 0.1608, 0.25, 0.1391], ["Pt", "4c", 0.1301, 0.25, 0.8094], ["Pt", "4c", 0.2156, 0.25, 0.438], ["Ga", "4c", 0.4676, 0.25, 0.8947]], "relaxed_in": "r²SCAN", "before_relaxation": {"source": "a calculated one from the Open Quantum Materials Database", "space_group": "Pnma", "cell": {"a": 7.327, "b": 4.294, "c": 10.706}, "sites": [["La", "4c", 0.1658, 0.25, 0.141], ["Pt", "4c", 0.1235, 0.25, 0.8119], ["Pt", "4c", 0.2209, 0.25, 0.4402], ["Ga", "4c", 0.4657, 0.25, 0.8953]]}}, "notes_on_the_results": {"notes": ["Learned potentials relaxed some other structures of this formula and put them higher, and DFT didn't calculate them, so one may still be lower.", "The relaxed crystal is itself among the listed phases, one from Alexandria.", "No lower state came from starting with parallel spins."]}, "run_times": {"relaxation_and_ground_state": ["The learned potential PET-MAD, first guess at the structure, which DFT may not use (16 atoms): 25 s on 4 vCPUs (Intel Xeon).", "Our DFT code, r²SCAN single point, 2 runs (16 atoms): 14 s (96 k-points, light settings) and 21 s (36 k-points, spin-polarised) on 4 vCPUs (AMD EPYC).", "Our DFT code, r²SCAN single point, 3 runs (16 atoms): from 8 s to 16 s (both of those: 96 k-points, spin-polarised, light settings) on 16 vCPUs, summing to 33 s.", "Our DFT code, r²SCAN relaxation (16 atoms, 120 k-points, 6 steps): 18 s on 16 vCPUs (AMD EPYC).", "Our DFT code, r²SCAN single point with band energies (16 atoms, 144 k-points, bands at 146 k-points): 24 s on 16 vCPUs (AMD EPYC).", "Our DFT code, r²SCAN single point with density of states (16 atoms, 72 k-points, 576-point k-mesh for the density of states): 19 s on 16 vCPUs (AMD EPYC).", "Our DFT code, r²SCAN+SOC single point with density of states (16 atoms, 72 k-points, 576-point k-mesh for the density of states): 86 s on 16 vCPUs (AMD EPYC).", "Together these used 52 vCPU-minutes."]}}